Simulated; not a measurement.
{"formula": "NaTl2InF6", "space_group": "Fm-3m", "property": "refractive index and optical absorption", "method": {"name": "r²SCAN by independent particles, moved to HSE06's gap, without excitons, local fields, phonons or spin–orbit coupling", "program": "dft", "known_error": "In our tests on 54 crystals with direct gaps over 1.2 eV, it missed the refractive index measured below the gap by 3% on average, while Abbe numbers were about a quarter too high, and absorption near the edge was often only half the measured."}, "notes": ["The onsets share the error of HSE06's gap. In our tests on ten halides of Tl or Pb, HSE06 without spin–orbit coupling missed the measured gap by 0.3 eV on average, either way.", "In our tests on five halides of Tl or Pb, HSE06's gap with the coupling was 0.4 to 1.0 eV narrower than the measured one.", "The remaining notes are on the crystal's structure and ground state.", "Without spin–orbit coupling, the gap in r²SCAN of a halide of Tl or Pb is typically about 10% too narrow.", "With spin–orbit coupling a gap in r²SCAN is usually too narrow, so it needn't be nearer the real one than the gap without."], "caution": "Some of these results are doubtful; see the notes after them.", "structure": {"cell": {"a": 8.649}, "sites": [["Na", "4a", 0, 0, 0], ["Tl", "8c", 0.25, 0.25, 0.25], ["In", "4b", 0.5, 0.5, 0.5], ["F", "24e", 0.2598, 0, 0]], "relaxed_in": "r²SCAN", "starting_structure": "a calculated one from the Materials Project"}, "values": {"refractive_index_at_long_wavelengths": 1.72, "electronic_permittivity": 2.95, "refractive_index_at_589_nm": 1.75, "abbe_number": 34, "onset_of_direct_absorption_at_1_per_μm_eV": 5.49, "onset_above_band_gap_eV": 0.0, "onset_of_direct_absorption_at_10_per_μm_eV": 5.58, "direct_absorption_at_589_nm_per_μm": 0, "efficiency_of_an_ideal_solar_cell_0.5_μm_thick_by_direct_absorption_percent": 0.0}, "ground_state": {"method": "r²SCAN", "program": "dft", "energy_above_hull_meV_per_atom": 0, "magnetic_order": "none"}, "notes_on_the_results": {"notes": ["Every transition is moved up by 0.72 eV, which makes the least direct gap 5.49 eV, as in HSE06. That is also its band gap.", "The transition across r²SCAN's least direct gap, at X, is allowed: its Kane energy 2|p|²/m is 3.90 eV, as a mean over polarisations. That is summed over the 2 transitions within about 0.03 eV of the lowest.", "Up to 12 eV, the mean ε₂, smoothed by 0.1 eV, has peaks of 4.1 at 8.0 eV, 6.1 at 9.0 eV and 1.8 at 10.9 eV.", "Spin–orbit coupling, which is left out, narrows the least direct gap by 0.18 eV, and may move the onsets by as much."]}, "run_times": {"this_property": ["HSE06 single point with band energies, 2 runs (10 atoms, 3×3×3 k-mesh): 6 s (bands at 3 k-points) and 8 s (bands at 2 k-points) on 16 vCPUs (AMD EPYC).", "r²SCAN single point with independent-particle optics (10 atoms, 5×5×5 k-mesh, 79 bands, k·p interpolation between the k-points): 17 s on 4 vCPUs (Intel Xeon).", "r²SCAN single point with independent-particle optics (10 atoms, 5×5×5 k-mesh, 1 k-point for the optics, 21 empty bands): 7 s on 4 vCPUs (Intel Xeon).", "Together these used 5.3 vCPU-minutes."]}}